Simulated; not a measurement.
{"formula": "Ga2SbOCl7", "space_group": "P2_1/m", "property": "Mössbauer parameters", "of": {"nucleus": "121Sb"}, "method": {"name": "r²SCAN+rVV10", "program": "dft", "known_error": "In our tests its isomer shifts missed 16 measured ones by 0.5 mm/s on average, and its quadrupole couplings missed 83 measured ones of various elements, three of them Sb's, by 10% in the median."}, "notes": ["The parameters are for atoms at rest. Velocities are for the γ ray of 37.13 keV. The coupling is eQVzz, for the ground level's tabulated quadrupole moment Q of −543 mb (Stone, IAEA, INDC(NDS)-0833, 2021).", "The isomer shift is against InSb, from the density at the nucleus by a straight line that is fitted to the measured shifts of 16 sites. In our tests that line put InSb itself at +0.47 mm/s, and not at zero. How well it ranks similar crystals hasn't been tested.", "Spin–orbit coupling is left out, which can move the gradients at and beside Sb. In our tests it moved some heavy elements' by next to nothing, and Bi's in Bi₂Se₃ by over half.", "The remaining notes are on the crystal's structure and ground state.", "In a crystal of molecules, the gap in r²SCAN+rVV10 was typically 35 to 45% narrower than by G₀W₀ in our tests."], "structure": {"cell": {"a": 6.653, "b": 14.335, "c": 6.856, "beta": 117.08}, "sites": [["Ga", "4f", 0.1723, 0.1304, 0.0055], ["Sb", "2e", 0.3099, 0.25, 0.6731], ["O", "2e", 0.2153, 0.25, 0.9181], ["Cl", "2e", 0.9391, 0.25, 0.3964], ["Cl", "4f", 0.1758, 0.6077, 0.0791], ["Cl", "4f", 0.264, 0.0673, 0.7581], ["Cl", "4f", 0.4159, 0.1145, 0.3425]], "relaxed_in": "r²SCAN+rVV10", "starting_structure": "a calculated one from the Materials Cloud three-dimensional crystals database, as copied in the data set Massive Atomic Diversity"}, "values": {"sites": {"Sb": {"isomer_shift_mm_per_s": -6.59, "quadrupole_coupling_mm_per_s": 14.1, "Vzz_1e21_V_per_m2": -32.2, "asymmetry": 0.65, "Vzz_axis": "at 57° to its shortest bond (to O)"}}}, "ground_state": {"method": "r²SCAN+rVV10", "program": "dft", "energy_above_hull_meV_per_atom": 2, "magnetic_order": "none"}, "notes_on_the_results": {"notes": ["By Löwdin's projections, Sb's valence shell holds 1.83 s and 1.92 p electrons, of which the p orbital along the axis of Vzz holds 0.79 electrons, and the two across it 0.56 each on average. These counts move charge from anions to cations, so they compare only between sites with like neighbours, and to about 0.03 electron. In our tests such counts followed large changes of a gradient, but not always those of about 10%. In a few test crystals an s electron was worth about −19 mm/s of shift, and a p electron +1."]}, "run_times": {"this_property": ["r²SCAN+rVV10 single point with electric field gradients (22 atoms, 80 k-points): 20 s on 16 vCPUs (AMD EPYC).", "r²SCAN+rVV10 single point (22 atoms, 80 k-points): 27 s on 16 vCPUs (AMD EPYC).", "Together these used 13 vCPU-minutes."]}}